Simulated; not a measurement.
{"formula": "Ta5W", "space_group": "C2/m", "property": "relaxed structure and formation energy", "method": {"name": "r²SCAN", "program": "dft", "known_error": "On alloys and other crystals with few anions or none in our tests, it missed measured formation enthalpies by 0.05 eV per atom and volumes by 1.5% on average. Its competing phases and elements may have used one too. Put on one zero, their energies agreed within 0.13 meV per atom in nine of ten, but about one magnetic run in fifty ended in another state."}, "notes": ["A learned potential took the relaxation's first steps, and DFT finished it. No distortion of lower symmetry was looked for, except any that an order of spins or orbitals brings, so the crystal may be unstable against one.", "The values with spin–orbit coupling rest on a further run, with no atom moved. All the others leave it out.", "The hull is built from a list of measured and predicted phases of these elements, in the same method. Most of those were relaxed by a learned potential and then loosely by DFT, which in a few left the potential's cell as it was.", "In our tests the cohesive energies of 22 transition metals missed by 0.4 eV per atom on average, and a compound carries its elements' errors in proportion.", "The states at the Fermi level are averaged over about 0.1 eV.", "A label such as Ta1 counts that element's sites, in the structure's order.", "The formation energy is relative to bcc Ta and bcc W.", "Our list of phases has no other structure of this formula, so none was compared."], "structure": {"cell": {"a": 10.4, "b": 3.258, "c": 6.586, "beta": 108.39}, "sites": [["Ta", "2a", 0, 0, 0], ["Ta", "4i", 0.3353, 0, 0.1734], ["Ta", "4i", 0.3394, 0, 0.6632], ["W", "2c", 0, 0, 0.5]], "relaxed_in": "r²SCAN", "before_relaxation": {"source": "a calculated one from the Alexandria database", "space_group": "C2/m", "cell": {"a": 10.445, "b": 3.274, "c": 6.595, "beta": 108.29}, "sites": [["Ta", "2a", 0, 0, 0], ["Ta", "4i", 0.3353, 0, 0.1727], ["Ta", "4i", 0.3383, 0, 0.6637], ["W", "2c", 0, 0, 0.5]]}}, "values": {"formation_energy_eV_per_atom": -0.035, "energy_above_hull_meV_per_atom": 11, "cohesive_energy_eV_per_atom": 7.99, "band_gap_eV": 0.0, "states_at_fermi_level_per_eV_per_atom": 1.03, "unenhanced_sommerfeld_coefficient_mJ_per_K2_per_mol_of_atoms": 2.43, "density_g_per_cm3": 17.07, "volume_Å3_per_atom": 17.65, "magnetic_order": "none", "formation_energy_with_spin_orbit_eV_per_atom": -0.033, "band_gap_with_spin_orbit_eV": 0.0, "states_at_fermi_level_with_spin_orbit_per_eV_per_atom": 1.06, "dimensions_of_bonding": 3, "is_polar": false, "nearest_neighbours_Å": {"Ta–W": 2.78, "Ta–Ta": 2.83}, "neighbours": {"Ta1": "12 Ta (8 at 2.83 to 2.85 and 4 at 3.26 to 3.31 Å) and 2 W at 3.29 Å", "Ta2": "2 W at 2.81 Å and 12 Ta at 2.85 to 3.37 Å", "Ta3": "3 W (2 at 2.78 and 1 at 3.35 Å) and 11 Ta at 2.83 to 3.37 Å", "W": "12 Ta (8 at 2.78 to 2.81 and 4 at 3.29 to 3.35 Å) and 2 W at 3.26 Å"}, "lowest_mixture_of_other_formulas": [{"formula": "Ta3W", "space_group": "Immm", "share_of_atoms": 0.667, "formation_energy_eV_per_atom": -0.064, "structure_is_from": "Alexandria"}, {"formula": "Ta", "space_group": "P-42_1m", "share_of_atoms": 0.333, "formation_energy_eV_per_atom": -0.01, "lies_below_the_elements_reference": true, "structure_is_from": "the Materials Project"}], "energy_above_that_mixture_meV_per_atom": 11}, "notes_on_the_results": {"notes": ["The relaxed crystal is itself among the listed phases, one from Alexandria.", "No lower state came from starting with parallel or opposed spins."]}, "run_times": {"relaxation_and_ground_state": ["The learned potential PET-MAD, first guess at the structure, which DFT may not use (6 atoms): 13 s on 4 vCPUs (AMD EPYC).", "r²SCAN single point, 17 runs (6 atoms): from 8 s (288 k-points, light settings) to 20 s (972 k-points) on 4 vCPUs (AMD EPYC), summing to 3.6 min.", "r²SCAN single point (12 atoms, 144 k-points, spin-polarised, light settings): 9 s on 16 vCPUs (AMD EPYC).", "r²SCAN relaxation, 2 runs (6 atoms): 6 s (392 k-points, 5 steps) and 9 s (972 k-points, 4 steps) on 16 vCPUs (AMD EPYC).", "r²SCAN single point with band energies (6 atoms, 480 k-points, bands at 516 k-points): 8 s on 16 vCPUs (AMD EPYC).", "r²SCAN single point with density of states (6 atoms, 225 k-points, 1,800-point k-mesh for the density of states): 6 s on 16 vCPUs (AMD EPYC).", "r²SCAN+SOC single point with density of states (6 atoms, 225 k-points, 1,800-point k-mesh for the density of states): 16 s on 16 vCPUs (AMD EPYC).", "Together these used 30 vCPU-minutes."]}}